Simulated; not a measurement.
{"series": "A free film of a compound in the phase polar orthorhombic (Pca2₁) with (001) faces, 12 layers of cations thick, in a 1×2 cell, at its crystal's own lattice, with 1 × (O²⁻ added on the polarisation's positive face and O²⁻ taken off on its negative one) in the cell", "what_changes": "the compound", "about": "These values are gathered from the members' own records, and the series may have further members that aren't given here. A pair of members is compared in the methods that have both. The methods disagree on it if two put it in opposite orders, each by more than any stated margin, and it's otherwise too close to tell if one is within that margin. Signs are counted likewise. A percentage is null where the mean size is within the margin. Agreement between methods doesn't show that they're right.", "quantities": [{"quantity": "the mean surface energy of its two faces, in J/m²", "methods_and_checks": ["Single points, in VASP unless another code is named, on r²SCAN+rVV10 structures that the learned potential PET-MAD searched, at 0 K with static nuclei. One-shot HSE06 is HSE06's energy and levels on r²SCAN+rVV10's orbitals, without self-consistency. It hasn't been checked against measurements. A search with twice the effort, from another seed, found a lower form, by over 0.02 J/m², in 3 of 34 films with an ending or moved ions that keep their phase. The largest gain was 0.09 J/m², or 8% of their mean surface energy. The records give the forms so found, but a film with no such start may have missed as much."], "members": [{"member": "HfO2", "r²SCAN+rVV10": 2.352, "r²SCAN": 2.069, "PBEsol": 1.941, "LDA": 2.24, "one-shot HSE06": 1.895}, {"member": "ZrO2", "r²SCAN+rVV10": 2.117, "r²SCAN": 1.858, "PBEsol": 1.751, "LDA": 2.049, "one-shot HSE06": 1.728}, {"member": "Hf0.5Zr0.5O2", "note": "The bare film that its change counts from is only metastable, 0.99 J/m² over one that has left the phase, in r²SCAN+rVV10.", "r²SCAN+rVV10": 2.217, "r²SCAN": 1.946, "PBEsol": 1.834, "LDA": 2.133, "one-shot HSE06": 1.797}], "agreement": {"margin": 0.02, "all methods": {"on_each_member's_sign": {"agree": 3, "disagree": 0}, "on_each_pair's_order": {"agree": 3, "disagree": 0}}, "r²SCAN against r²SCAN+rVV10": {"on_each_member's_sign": {"agree": 3, "disagree": 0}, "on_each_pair's_order": {"agree": 3, "disagree": 0}, "mean_difference": -0.271, "mean_absolute_difference_as_percent_of_the_mean_size": 12.2, "mean_absolute_difference_in_changes_between_members_as_percent_of_their_mean_size": 10.2}, "PBEsol against r²SCAN+rVV10": {"on_each_member's_sign": {"agree": 3, "disagree": 0}, "on_each_pair's_order": {"agree": 3, "disagree": 0}, "mean_difference": -0.387, "mean_absolute_difference_as_percent_of_the_mean_size": 17.3, "mean_absolute_difference_in_changes_between_members_as_percent_of_their_mean_size": 19.1}, "LDA against r²SCAN+rVV10": {"on_each_member's_sign": {"agree": 3, "disagree": 0}, "on_each_pair's_order": {"agree": 3, "disagree": 0}, "mean_difference": -0.088, "mean_absolute_difference_as_percent_of_the_mean_size": 3.9, "mean_absolute_difference_in_changes_between_members_as_percent_of_their_mean_size": 18.7}, "one-shot HSE06 against r²SCAN+rVV10": {"on_each_member's_sign": {"agree": 3, "disagree": 0}, "on_each_pair's_order": {"agree": 3, "disagree": 0}, "mean_difference": -0.422, "mean_absolute_difference_as_percent_of_the_mean_size": 18.9, "mean_absolute_difference_in_changes_between_members_as_percent_of_their_mean_size": 28.9}}}, {"quantity": "the film's energy over the compound's usual crystal, in meV per cation", "methods_and_checks": ["Single points, in VASP unless another code is named, on r²SCAN+rVV10 structures that the learned potential PET-MAD searched, at 0 K with static nuclei. One-shot HSE06 is HSE06's energy and levels on r²SCAN+rVV10's orbitals, without self-consistency. It hasn't been checked against measurements. A search with twice the effort, from another seed, found a lower form, by over 0.02 J/m², in 3 of 34 films with an ending or moved ions that keep their phase. The largest gain was 0.09 J/m², or 8% of their mean surface energy. The records give the forms so found, but a film with no such start may have missed as much."], "members": [{"member": "HfO2", "r²SCAN+rVV10": 365.4, "r²SCAN": 343.6, "PBEsol": 324.5, "LDA": 353.9, "one-shot HSE06": 330.1}, {"member": "ZrO2", "r²SCAN+rVV10": 328.7, "r²SCAN": 308.0, "PBEsol": 295.4, "LDA": 324.6, "one-shot HSE06": 302.3}, {"member": "Hf0.5Zr0.5O2", "note": "The bare film that its change counts from is only metastable, 0.99 J/m² over one that has left the phase, in r²SCAN+rVV10.", "r²SCAN+rVV10": 344.3, "r²SCAN": 323.0, "PBEsol": 308.1, "LDA": 337.3, "one-shot HSE06": 314.0}], "agreement": {"margin": 3.0, "all methods": {"on_each_member's_sign": {"agree": 3, "disagree": 0}, "on_each_pair's_order": {"agree": 3, "disagree": 0}}, "r²SCAN against r²SCAN+rVV10": {"on_each_member's_sign": {"agree": 3, "disagree": 0}, "on_each_pair's_order": {"agree": 3, "disagree": 0}, "mean_difference": -21.3, "mean_absolute_difference_as_percent_of_the_mean_size": 6.1, "mean_absolute_difference_in_changes_between_members_as_percent_of_their_mean_size": 3.0}, "PBEsol against r²SCAN+rVV10": {"on_each_member's_sign": {"agree": 3, "disagree": 0}, "on_each_pair's_order": {"agree": 3, "disagree": 0}, "mean_difference": -36.8, "mean_absolute_difference_as_percent_of_the_mean_size": 10.6, "mean_absolute_difference_in_changes_between_members_as_percent_of_their_mean_size": 20.7}, "LDA against r²SCAN+rVV10": {"on_each_member's_sign": {"agree": 3, "disagree": 0}, "on_each_pair's_order": {"agree": 3, "disagree": 0}, "mean_difference": -7.53, "mean_absolute_difference_as_percent_of_the_mean_size": 2.2, "mean_absolute_difference_in_changes_between_members_as_percent_of_their_mean_size": 20.2}, "one-shot HSE06 against r²SCAN+rVV10": {"on_each_member's_sign": {"agree": 3, "disagree": 0}, "on_each_pair's_order": {"agree": 3, "disagree": 0}, "mean_difference": -30.7, "mean_absolute_difference_as_percent_of_the_mean_size": 8.9, "mean_absolute_difference_in_changes_between_members_as_percent_of_their_mean_size": 24.3}}}, {"quantity": "the film's gap, in eV", "methods_and_checks": ["Single points, in VASP unless another code is named, on r²SCAN+rVV10 structures that the learned potential PET-MAD searched, at 0 K with static nuclei. One-shot HSE06 is HSE06's energy and levels on r²SCAN+rVV10's orbitals, without self-consistency. The crystals' ionisation energies in HSE06, one-shot or self-consistent, against 9 from photoemission on oxides and GaN: 7% off on average (our mark is 10%), and 3 are too large in size; the changes between them are 71% off (mark 50%), and 24 of 27 go the right way. This missed our marks. A search with twice the effort, from another seed, found a lower form, by over 0.02 J/m², in 3 of 34 films with an ending or moved ions that keep their phase. The largest gain was 0.09 J/m², or 8% of their mean surface energy. The records give the forms so found, but a film with no such start may have missed as much. One-shot gaps are wider than self-consistent ones by 10% in TiO2, 32% in CeO2, and within 5% of them in our other compounds that had both."], "members": [{"member": "HfO2", "r²SCAN+rVV10": 3.82, "one-shot HSE06": 4.96}, {"member": "ZrO2", "r²SCAN+rVV10": 3.84, "one-shot HSE06": 5.02}, {"member": "Hf0.5Zr0.5O2", "note": "The bare film that its change counts from is only metastable, 0.99 J/m² over one that has left the phase, in r²SCAN+rVV10.", "r²SCAN+rVV10": 3.86, "one-shot HSE06": 5.03}], "agreement": {"margin": 0.05, "one-shot HSE06 against r²SCAN+rVV10": {"on_each_member's_sign": {"agree": 3, "disagree": 0}, "on_each_pair's_order": {"agree": 0, "disagree": 0, "too_close_to_tell": 3}, "mean_difference": 1.16, "mean_absolute_difference_as_percent_of_the_mean_size": 30.3, "mean_absolute_difference_in_changes_between_members_as_percent_of_their_mean_size": null}}}, {"quantity": "the crystal's ionisation energy through the film's faces, as their mean, in eV", "methods_and_checks": ["Single points, in VASP unless another code is named, on r²SCAN+rVV10 structures that the learned potential PET-MAD searched, at 0 K with static nuclei. One-shot HSE06 is HSE06's energy and levels on r²SCAN+rVV10's orbitals, without self-consistency. The crystals' ionisation energies in HSE06, one-shot or self-consistent, against 9 from photoemission on oxides and GaN: 7% off on average (our mark is 10%), and 3 are too large in size; the changes between them are 71% off (mark 50%), and 24 of 27 go the right way. This missed our marks. A search with twice the effort, from another seed, found a lower form, by over 0.02 J/m², in 3 of 34 films with an ending or moved ions that keep their phase. The largest gain was 0.09 J/m², or 8% of their mean surface energy. The records give the forms so found, but a film with no such start may have missed as much. One-shot gaps are wider than self-consistent ones by 10% in TiO2, 32% in CeO2, and within 5% of them in our other compounds that had both."], "members": [{"member": "HfO2", "r²SCAN+rVV10": 7.76, "one-shot HSE06": 8.52}, {"member": "ZrO2", "r²SCAN+rVV10": 7.54, "one-shot HSE06": 8.29}, {"member": "Hf0.5Zr0.5O2", "note": "The bare film that its change counts from is only metastable, 0.99 J/m² over one that has left the phase, in r²SCAN+rVV10.", "r²SCAN+rVV10": 7.67, "one-shot HSE06": 8.42}], "agreement": {"margin": 0.05, "one-shot HSE06 against r²SCAN+rVV10": {"on_each_member's_sign": {"agree": 3, "disagree": 0}, "on_each_pair's_order": {"agree": 3, "disagree": 0}, "mean_difference": 0.753, "mean_absolute_difference_as_percent_of_the_mean_size": 9.8, "mean_absolute_difference_in_changes_between_members_as_percent_of_their_mean_size": 4.5}}}, {"quantity": "the mean surface stress, in N/m", "methods_and_checks": ["Single points, in VASP unless another code is named, on r²SCAN+rVV10 structures that the learned potential PET-MAD searched, at 0 K with static nuclei. One-shot HSE06 is HSE06's energy and levels on r²SCAN+rVV10's orbitals, without self-consistency. It hasn't been checked against measurements. A search with twice the effort, from another seed, found a lower form, by over 0.02 J/m², in 3 of 34 films with an ending or moved ions that keep their phase. The largest gain was 0.09 J/m², or 8% of their mean surface energy. The records give the forms so found, but a film with no such start may have missed as much."], "members": [{"member": "HfO2", "r²SCAN+rVV10": 1.19}, {"member": "ZrO2", "r²SCAN+rVV10": 1.11}, {"member": "Hf0.5Zr0.5O2", "note": "The bare film that its change counts from is only metastable, 0.99 J/m² over one that has left the phase, in r²SCAN+rVV10.", "r²SCAN+rVV10": 1.19}]}, {"quantity": "the vacuum's level beside the polarisation's negative face, over that beside its positive one, in eV", "methods_and_checks": ["Single points, in VASP unless another code is named, on r²SCAN+rVV10 structures that the learned potential PET-MAD searched, at 0 K with static nuclei. One-shot HSE06 is HSE06's energy and levels on r²SCAN+rVV10's orbitals, without self-consistency. It hasn't been checked against measurements. A search with twice the effort, from another seed, found a lower form, by over 0.02 J/m², in 3 of 34 films with an ending or moved ions that keep their phase. The largest gain was 0.09 J/m², or 8% of their mean surface energy. The records give the forms so found, but a film with no such start may have missed as much."], "members": [{"member": "HfO2", "r²SCAN+rVV10": -0.02, "r²SCAN": -0.03, "PBEsol": 0.01, "LDA": 0.04}, {"member": "ZrO2", "r²SCAN+rVV10": 0.18, "r²SCAN": 0.17, "PBEsol": 0.2, "LDA": 0.22}, {"member": "Hf0.5Zr0.5O2", "note": "The bare film that its change counts from is only metastable, 0.99 J/m² over one that has left the phase, in r²SCAN+rVV10.", "r²SCAN+rVV10": 0.2, "r²SCAN": 0.19, "PBEsol": 0.24, "LDA": 0.25}], "agreement": {"margin": 0.05, "all methods": {"on_each_member's_sign": {"agree": 2, "disagree": 0, "too_close_to_tell": 1}, "on_each_pair's_order": {"agree": 2, "disagree": 0, "too_close_to_tell": 1}}, "r²SCAN against r²SCAN+rVV10": {"on_each_member's_sign": {"agree": 2, "disagree": 0, "too_close_to_tell": 1}, "on_each_pair's_order": {"agree": 2, "disagree": 0, "too_close_to_tell": 1}, "mean_difference": -0.01, "mean_absolute_difference_as_percent_of_the_mean_size": 7.5, "mean_absolute_difference_in_changes_between_members_as_percent_of_their_mean_size": 0.0}, "PBEsol against r²SCAN+rVV10": {"on_each_member's_sign": {"agree": 2, "disagree": 0, "too_close_to_tell": 1}, "on_each_pair's_order": {"agree": 2, "disagree": 0, "too_close_to_tell": 1}, "mean_difference": 0.03, "mean_absolute_difference_as_percent_of_the_mean_size": 22.5, "mean_absolute_difference_in_changes_between_members_as_percent_of_their_mean_size": 9.1}, "LDA against r²SCAN+rVV10": {"on_each_member's_sign": {"agree": 2, "disagree": 0, "too_close_to_tell": 1}, "on_each_pair's_order": {"agree": 2, "disagree": 0, "too_close_to_tell": 1}, "mean_difference": 0.05, "mean_absolute_difference_as_percent_of_the_mean_size": 37.5, "mean_absolute_difference_in_changes_between_members_as_percent_of_their_mean_size": 9.1}}}, {"quantity": "the polar shift in the film's middle, as a percentage of the crystal's", "methods_and_checks": ["Single points, in VASP unless another code is named, on r²SCAN+rVV10 structures that the learned potential PET-MAD searched, at 0 K with static nuclei. One-shot HSE06 is HSE06's energy and levels on r²SCAN+rVV10's orbitals, without self-consistency. It hasn't been checked against measurements. A search with twice the effort, from another seed, found a lower form, by over 0.02 J/m², in 3 of 34 films with an ending or moved ions that keep their phase. The largest gain was 0.09 J/m², or 8% of their mean surface energy. The records give the forms so found, but a film with no such start may have missed as much."], "members": [{"member": "HfO2", "r²SCAN+rVV10": 109.0}, {"member": "ZrO2", "r²SCAN+rVV10": 109.0}, {"member": "Hf0.5Zr0.5O2", "note": "The bare film that its change counts from is only metastable, 0.99 J/m² over one that has left the phase, in r²SCAN+rVV10.", "r²SCAN+rVV10": 108.0}]}]}